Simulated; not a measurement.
{"formula": "BaSmCuS3", "space_group": "Cmcm", "property": "band gap", "method": {"name": "HSE06, without phonons or spin–orbit coupling", "program": "our DFT code", "known_error": "In our tests on 80 compounds of Cu or Ag, HSE06 missed the measured gap by 0.35 eV on average, and was usually too narrow."}, "notes": ["Real 4f levels can lie within the gap, and absorb light below it.", "Coordinates of k are in the reciprocal axes of the conventional cell.", "The remaining notes are on the crystal's structure and ground state.", "Sm is calculated as trivalent, with its 4f electrons held in the core, so their moment and levels are left out. Its PAW file is pslibrary's, regenerated with an added f projector that was set by agreement with VASP.", "Sm's empty 4f level may really lie below the conduction band, and narrow the gap."], "caution": "The crystal's structure or ground state is in some doubt; see the notes after the results.", "structure": {"cell": {"a": 4.057, "b": 13.561, "c": 10.436}, "sites": [["Ba", "4c", 0, 0.2557, 0.25], ["Sm", "4a", 0, 0, 0], ["Cu", "4c", 0, 0.5317, 0.25], ["S", "4c", 0, 0.9331, 0.25], ["S", "8f", 0, 0.367, 0.5693]], "relaxed_in": "r²SCAN", "starting_structure": "a calculated one from the Open Quantum Materials Database"}, "values": {"band_gap_eV": 2.06, "gap_type": "indirect", "valence_top_at": "Γ", "conduction_bottom_at": "zone-boundary point k = (0, 1, 0)", "least_direct_gap_eV": 2.29, "least_direct_gap_at": "zone-boundary point k = (0, 1, 0)"}, "ground_state": {"method": "r²SCAN", "program": "our DFT code", "energy_above_hull_meV_per_atom": 0, "band_gap_eV": 1.37, "magnetic_order_without_4f_moments": "none"}, "notes_on_the_results": {"notes": ["The remaining notes are on the crystal's structure and ground state.", "Learned potentials relaxed some other structures of this formula and put them higher, and DFT didn't calculate them, so one may still be lower."]}, "run_times": {"this_property": ["Our DFT code, HSE06 single point with band energies (12 atoms, 81 k-points, bands at 5 k-points): 4.6 min on 16 vCPUs (AMD EPYC)."]}}